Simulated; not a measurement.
{"formula": "Sn3Bi4", "space_group": "P-43m", "property": "Bader charges", "method": {"name": "r²SCAN+rVV10, with Bader's analysis of the density", "program": "our DFT code", "known_error": "In our tests on over 100 crystals, our DFT code's and VASP's mean charges of an element differed by 0.01 e in the median, and by about 0.3 e at most, in perchlorates, where our DFT code's match a calculation with all the electrons."}, "notes": ["A Bader charge is not an oxidation state: in a salt it's usually smaller, and in an alloy it also counts how the atoms share the space.", "Our own script averages the atoms' charges, and gives any maximum of the density on a bond between two like atoms of a non-metal or metalloid to those atoms.", "The values leave out spin–orbit coupling.", "The remaining notes are on the crystal's structure and ground state.", "Without spin–orbit coupling, the gap in r²SCAN+rVV10 of a compound of Pb, Bi or Po can be far wider than the real one, as it is in PbTe and Bi₂Te₃.", "With spin–orbit coupling a gap in r²SCAN+rVV10 is usually too narrow, so it needn't be nearer the real one than the gap without."], "structure": {"cell": {"a": 6.38}, "sites": [["Sn", "3c", 0, 0.5, 0.5], ["Bi", "4e", 0.2114, 0.2114, 0.2114]], "relaxed_in": "r²SCAN+rVV10", "starting_structure": "a guess, made by putting other elements into another crystal's structure, and relaxing or resizing it with learned potentials"}, "values": {"mean_charges_e": {"Sn": 0.14, "Bi": -0.11}, "mean_basin_volumes_Å3": {"Sn": 34.1, "Bi": 39.4}}, "ground_state": {"method": "r²SCAN+rVV10", "program": "our DFT code", "energy_above_hull_meV_per_atom": 71, "magnetic_order": "none"}, "notes_on_the_results": {"notes": ["The remaining notes are on the crystal's structure and ground state.", "Spin–orbit coupling takes the ground state's density of states at the Fermi level from 0.00 to 0.10 per eV per atom."]}, "run_times": {"this_property": ["Our DFT code, r²SCAN+rVV10 single point with Bader charges (7 atoms, 128 k-points): 18 s on 4 vCPUs (Intel Xeon)."]}}